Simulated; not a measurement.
{"property": "core-level binding energies and their shifts (XPS)", "surface": "amorphous InGaZnO₄ with 6.9 OH per nm²", "species": "HNMe2 (dimethylamine), adsorbed whole. Its N is bonded to 1 Ga of the surface. It donates 1 hydrogen bond.", "structure_from": "r²SCAN+rVV10 in our DFT code relaxed it, after a search with a learned potential. It's the lowest structure found in which the adsorbate stays whole, and its reactions, which may lead lower, weren't searched for. In that functional it lies at -1.27 eV from the clean slab and the free adsorbate.", "series": ["Core levels after adsorption of HNMe2 on hydroxylated amorphous oxides, changing the oxide"], "slab": "The slab was cut from a glass that the learned potential PET-MAD-S 1.6 quenched from the melt, and that r²SCAN+rVV10 relaxed to zero stress. Its lower part is held, and carries three split water molecules. That potential placed the water, and annealed the slab, and r²SCAN+rVV10 then chose among several forms. Here its cell has 55 O, 12 Zn, 12 In, 12 Ga, 21 H, 2 C and N in all, on 1.16 nm², which makes 0.86 of the added species per nm². This is one patch of 1.2 nm² of one glass, whose sites differ from each other and from other patches'. The clean face is metastable, as a rearranged form of a slab of 105 atoms lies about 0.4 eV lower in r²SCAN+rVV10.", "definition": "A binding energy is the energy that takes one electron out of that atom's core shell, with the other electrons relaxed and the nuclei held, as in the main line of an X-ray photoelectron spectrum (XPS). It counts from the clean face's vacuum level, with the substrate's own lines held where they are on the clean face, as spectra are aligned in practice. A measured spectrum counts from the sample's Fermi level, and so lies several eV lower, so it's the distances between the lines here, the substrate's included, that compare with one. A shift is this line less the other, so that a positive one is a higher binding energy. Its initial-state part is the change in the depth of the shell's Kohn–Sham level without a hole, and its final-state part is the rest, which is negative where the hole is better screened. Satellites, multiplets and vibrations are left out.", "method": "Plane-wave PAW DFT in VASP 6.6.1, in r²SCAN, HSE06 and PBEsol, all on that one structure, with a cutoff of 450 eV, real-space projectors, Gaussian smearing of 0.05 eV, the Γ point, and the Coulomb kernel cut off across the vacuum. The PAW files are O, Zn, In_d, Ga_d, H, C and N_GW. Each energy is the difference of two self-consistent total energies, with and without the hole (ΔSCF). The hole is spherical and has no spin, and the rest of the core is frozen. The runs have no spin. The electron leaves the slab. Our own classical correction turns the thin slab, with a hole in every cell, into a thick solid with one hole. It treats the hole as a charge in a layered dielectric (after Komsa and Pasquarello, Phys. Rev. Lett. 110, 095505, 2013), whose permittivity is the slab's own answer to a field in r²SCAN. With a hole the bands' fillings are held, with few or no empty bands, so VASP's warnings of too few bands and of their order are expected. The energy is minimised until a step gains under 3 meV, or for at most 16 steps (twice, if those still gain over 30), in PBEsol from the ground state's orbitals, and then in each other functional from the last one's. That aims at the state which grows out of the ground state, though where the hole pulls an empty level down, electrons can drift into it. Charges are Bader's, from critic2, and count the hole's own. They're only a rough guide to a shift, since a hole makes its atom's basin swell, and the border between two atoms of one element moves easily. So a species' gain of Bader electrons overstates what the hole draws from the slab, most of all where its atom is bonded to the surface. A bond here is a distance within about 0.4 Å of the sum of two covalent radii.", "scale": "The calculation gives only differences, so each functional is made to match one measured line of each element, which no shift depends on: N 1s at 405.52 eV in NH3 gas (as given by Jana and Herbert, 2023); C 1s at 290.84 eV in CH4 gas (as given by Wang and Chong, 2025); Ga 2p3/2 at 1116.4 eV from the Fermi level in gallium (as given by the X-Ray Data Booklet), with HSE06 made to match r²SCAN on GaMe3 gas instead; In 3d5/2 at 443.9 eV from the Fermi level in indium (as given by the X-Ray Data Booklet), with HSE06 made to match r²SCAN on InMe3 gas instead; O 1s at 539.9 eV in H2O gas (as given by Ozaki et al., 2016); Zn 2p3/2 at 1021.8 eV from the Fermi level in zinc (as given by the X-Ray Data Booklet), with HSE06 made to match r²SCAN on ZnMe2 gas instead. ", "known_errors": "Our lab check was on OH, water and small molecules on oxides, half of them on TiO₂. r²SCAN missed 14 measured shifts between two lines of one element in one sample by 0.30 eV on average, or 11% of their mean size (HSE06 by 0.31 eV and PBEsol by 0.29 eV), and by 1.1 at most, and had the right sign in 14 of the 14 of 0.2 eV or more. It missed 4 distances between lines of unlike elements by 0.34 eV on average, or 0.16% (HSE06 by 0.26 eV and PBEsol by 0.53 eV), and by 0.5 at most. That met our own marks. It had no case like this one, with such a species on this sort of substrate, so these values' errors may be larger. The scale of Ga, In and Zn is set in a metallic crystal, and carries over to other materials less well. On such scales r²SCAN's binding energies of gases were off from measurements by -0.1 to +0.1 eV for Sn, -1.2 to -0.3 eV for Ti, -1.1 to -0.3 eV for Cr, +0.3 to +0.4 eV for Fe and +0.2 to +0.9 eV for Co (at most 0.3%), and no other element was tested. A distance between such a line and another element's has that error too, and shifts between like compounds should be surer. On the molecules by which we chose the PAW files, r²SCAN's shifts differed on average from those of all-electron PySCF, whose whole core relaxes, by 0.04 eV for N (1%; 8 molecules; 0.02 eV in the final-state part alone), 0.05 eV for C (1%; 10 molecules; 0.03 eV in the final-state part alone), 0.04 eV for Ga (2%; 4 molecules; 0.29 eV in the final-state part alone), 0.04 eV for In (2%; 3 molecules; 0.08 eV in the final-state part alone), 0.03 eV for O (2%; 8 molecules; 0.05 eV in the final-state part alone) and 0.14 eV for Zn (6%; 3 molecules; 0.29 eV in the final-state part alone). In tests on a few insulators and semiconductors, a line moved by 0.03 eV on average and 0.16 at most with the holes twice as far apart, at the same coverage (21 holes, in PBEsol); by 0.03 eV on average and 0.10 at most with a thicker slab (9 holes, in PBEsol); by 0.01 eV on average and 0.08 at most with a finer k-mesh (15 holes, in PBEsol); by 0.03 eV on average and 0.13 at most with a cutoff of 600 eV and exact projectors (9 holes, in r²SCAN). Between our thin slabs of one compound, the distance of the substrate's own lines from each other varies by up to about 0.4 eV (0.7 in SrTiO₃). No shift of a surface species from a free molecule was checked against measurements, and such a one also has the error of the face's vacuum level. The lines are for this coverage, and include the field of the species in the other cells. In three PBEsol tests outside metals, a quarter of the coverage moved a line by 0.14 to 0.37 eV, or 14 to 27% of the species' change to the vacuum level. A line also depends on its structure: bonds 0.02 Å shorter moved one molecule's Hf 4f by 0.22 eV.", "substrate": {"about": "Its own lines are of a hole on one atom near the clean slab's middle, which is only 5 Å under its outermost atoms, moved by their initial-state shifts to the mean of that element's atoms there.", "binding_energy_eV": {"In 3d5/2": {"r²SCAN": 448.97, "HSE06": 449.05, "PBEsol": 448.82}, "Ga 2p3/2": {"r²SCAN": 1121.72, "HSE06": 1121.84, "PBEsol": 1121.49}, "Zn 2p3/2": {"r²SCAN": 1025.85, "HSE06": 1025.97, "PBEsol": 1025.75}, "O 1s": {"r²SCAN": 534.55, "HSE06": 534.54, "PBEsol": 534.64}}, "standard_deviation_of_those_atoms'_levels_in_r²SCAN_eV": {"In": 0.35, "Ga": 0.36, "Zn": 0.21, "O": 0.43}, "electronic_permittivity_in_the_slab's_middle_in_r²SCAN": 4.0, "change_of_the_vacuum_level_from_the_clean_face's_in_r²SCAN_eV": -0.57}, "lines": [{"line": "N 1s", "atom": "N1", "which_is": "N in HNMe2, bonded to H and 2 C, and to Ga of the surface", "atoms_like_it_with_itself": 1, "bond_lengths_ang": {"H": [1.03], "C": [1.47, 1.47], "surface Ga": [2.18]}, "hydrogen_bonds": ["donated to O, 1.97 Å from the H"], "height_over_the_clean_face's_outermost_heavy_atom_ang": -0.2, "binding_energy_eV": {"r²SCAN": 405.03, "HSE06": 405.13, "PBEsol": 405.03}, "shifts": [{"from": "free HNMe2's N bonded to H and 2 C", "eV": {"r²SCAN": 0.17, "HSE06": 0.25, "PBEsol": 0.06}, "initial-state_part_in_r²SCAN_eV": 1.93, "final-state_part_in_r²SCAN_eV": -1.76}], "in_r²SCAN": {"bader_charge_without_and_with_the_hole_e": [-1.2, -1.22], "species'_gain_of_bader_electrons_with_the_hole": 0.21, "correction_for_the_hole's_images_already_included_eV": 2.83}}, {"line": "C 1s", "atom": "C2", "which_is": "C in HNMe2, bonded to 3 H and N", "atoms_like_it_with_itself": 2, "bond_lengths_ang": {"H": [1.09, 1.09, 1.09], "N": [1.47]}, "height_over_the_clean_face's_outermost_heavy_atom_ang": 0.2, "binding_energy_eV": {"r²SCAN": 291.0, "HSE06": 291.08, "PBEsol": 290.86}, "shifts": [{"from": "free HNMe2's C bonded to 3 H and N", "eV": {"r²SCAN": -0.4, "HSE06": -0.34, "PBEsol": -0.55}, "initial-state_part_in_r²SCAN_eV": 0.98, "final-state_part_in_r²SCAN_eV": -1.38}], "in_r²SCAN": {"bader_charge_without_and_with_the_hole_e": [0.32, -0.79], "species'_gain_of_bader_electrons_with_the_hole": 0.15, "range_of_the_like_atoms'_initial-state_shifts_from_this_one_eV": [0.0, 0.13], "correction_for_the_hole's_images_already_included_eV": 2.88}}, {"line": "Ga 2p3/2", "atom": "Ga3", "which_is": "surface Ga bonded to 4 O, and to N of the species", "atoms_like_it_with_itself": 1, "bond_lengths_ang": {"O": [1.86, 1.9, 1.92, 1.99], "species N": [2.18]}, "height_over_the_clean_face's_outermost_heavy_atom_ang": -2.3, "binding_energy_eV": {"r²SCAN": 1122.17, "HSE06": 1122.34, "PBEsol": 1121.94}, "shifts": [{"from": "the substrate's own line", "eV": {"r²SCAN": 0.45, "HSE06": 0.49, "PBEsol": 0.45}, "initial-state_part_in_r²SCAN_eV": 0.28, "final-state_part_in_r²SCAN_eV": 0.17}], "in_r²SCAN": {"bader_charge_without_and_with_the_hole_e": [1.91, 2.27], "correction_for_the_hole's_images_already_included_eV": 2.59}}], "agreement_of_the_functionals": {"shifts_whose_sign_they_agree_on": 2, "shifts_whose_sign_they_disagree_on": 0, "other_shifts_within_0.1_eV_of_zero_in_one_or_more": 1, "their_mean_span": "0.15 eV, or 43% of the shifts' mean size"}, "clean_face's_top_atoms'_binding_energies_in_r²SCAN_eV": ["Ga bonded to 4 O, 2.0 Å deep: 1121.90", "Ga bonded to 4 O, 2.5 Å deep: 1122.23", "Ga bonded to 5 O, 1.8 Å deep: 1122.26"], "structure": {"about": "In Å, with z along the outward normal. The atoms with lines are numbered, and the rest of the species and the slab's nearest atoms follow.", "cell_ang": [[10.829, 0.0, 0.0], [0.318, 10.751, 0.0], [0.0, 0.0, 24.0]], "atoms": ["N1 0.00 0.00 0.00", "C2 -0.76 -1.20 0.39", "Ga3 0.57 0.06 -2.10", "C 1.09 0.24 0.96", "H 1.55 1.20 0.76", "H 0.71 0.24 1.99", "H 1.83 -0.56 0.85", "H -0.62 0.81 0.05", "H -1.57 -1.36 -0.32", "H -1.17 -1.09 1.40", "H -0.10 -2.06 0.38", "O 1.34 1.75 -1.96", "O -1.28 -0.26 -2.43", "O 2.05 -1.13 -1.85", "O -0.72 2.78 0.05", "O 1.01 -0.02 -4.04", "H 3.71 1.24 0.64", "H 1.12 -4.10 0.61", "O 2.48 3.43 -0.43", "O 4.08 1.10 -0.24", "Zn 1.49 -2.94 -1.67", "O 1.84 -3.97 -0.01", "Ga 0.69 3.18 -1.00", "H -1.87 6.67 0.13", "H -1.23 3.58 0.23", "O -0.33 -3.15 -2.33", "H 3.69 -2.84 0.16", "O -4.22 -0.07 -1.11", "Ga 3.23 2.13 -1.68", "Ga -3.13 -0.02 -2.65", "In 2.90 -1.05 -3.93", "In -1.23 -1.92 -3.80", "Ga 0.82 1.65 -4.87", "O -1.51 5.84 -0.21", "O -0.67 2.47 -4.15"]}, "run_times": ["the ground state of a slab in VASP, in PBEsol and then r²SCAN and then HSE06, with its answer to a field (115 atoms): 1,651 s on 16 vCPUs (AMD EPYC).", "a core hole of a slab in VASP, in PBEsol and then r²SCAN and then HSE06, 3 runs (115 atoms): 909 to 1,262 s each on 16 vCPUs (AMD EPYC)."]}